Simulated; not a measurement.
{"formula": "GaCr3VSe8", "space_group": "R3m", "property": "magnetocrystalline anisotropy and orbital moments", "method": {"name": "r²SCAN with spin–orbit coupling, in the projected form, by second variation, summed by tetrahedra, without the spins' canting", "program": "dft", "known_error": "On 20 ferromagnetic metals in our tests, given their measured structures and orders, it had the measured easy direction for 16 and the anisotropy constant within a factor of two for 10, but another order can reverse its sign. r²SCAN has no unique form for spins that can tilt. On 60 random magnets with small cells, in the DFT code but with smearing, older PAW data and coarser k-meshes, the spin–orbit part in its multicollinear form, which we trust less, differed from the projected form's by a median of 21%, and had the other sign for 6."}, "notes": ["These values belong to the calculated collinear order, which may well not be the real one, and another order would have others.", "The anisotropy field is 2K/M, the magnetic hardness is √(K/μ₀M²), and the bound on the energy product is for a coercivity as large as that field.", "The anisotropy is for 0 K, and includes the dipolar energy. We haven't tested the orbital moments against measurements.", "An element's sites are numbered as they come in the structure.", "The remaining notes are on the crystal's structure and ground state.", "Without a U, r²SCAN can turn an insulating sulfide or selenide with moments into a metal, as r²SCAN did GaV₄S₈ in our tests, though most such metals had no gap in HSE06 either.", "r²SCAN can give a metal moments that are too large, or that the real one lacks, and can choose the wrong order."], "caution": "The crystal's structure or ground state is in some doubt; see the notes after the results.", "structure": {"cell": {"a": 7.368, "c": 17.871}, "sites": [["Ga", "3a", 0, 0, 0], ["Cr", "9b", 0.1573, 0.8427, 0.4585], ["V", "3a", 0, 0, 0.6046], ["Se", "3a", 0, 0, 0.3775], ["Se", "3a", 0, 0, 0.8647], ["Se", "9b", 0.1518, 0.8482, 0.708], ["Se", "9b", 0.1684, 0.8316, 0.2035]], "relaxed_in": "r²SCAN", "starting_structure": "a calculated one from the Materials Project"}, "values": {"anisotropy_constant_MJ_per_m3": 0.42, "anisotropy_energy_meV_per_magnetic_atom": 0.18, "easy_axis": "c", "direction_is_clear_of_the_k_point_error": true, "anisotropy_field_T": 2.5, "magnetic_hardness_parameter": 1.74, "bound_on_the_energy_product_kJ_per_m3": 34, "spin_magnetisation_T": 0.42, "orbital_moments_μB": {"spins along c": {"Cr": -0.002, "V": -0.031, "Se1": 0.013, "Se2": 0.007, "Se3": 0.006, "Se4": 0.011}, "spins along a": {"Cr": -0.004, "V": -0.042, "Se1": 0.009, "Se2": 0.004, "Se3": 0.006, "Se4": 0.013}}}, "ground_state": {"method": "r²SCAN", "program": "dft", "energy_above_hull_meV_per_atom": 10, "magnetic_order": "ferromagnetic"}, "notes_on_the_results": {"notes": ["Spin–orbit coupling is added to the collinear state by second variation. In r²SCAN the spin moments within atomic spheres are Ga 0.03, Cr 2.84, V 1.61, Se1 −0.15, Se2 −0.08, Se3 −0.10, Se4 −0.16 μB. The magnetic atoms are taken to be those of Cr and V.", "The easy axis is c. Spins at right angles to it, along a, cost 0.182 meV per magnetic atom more, so K = 0.42 MJ/m³, to within about 0.10 from the k-points and how they are summed.", "In meV per magnetic atom, the energy along a less that along c is made of +0.102 from spin–orbit coupling in second variation with smearing, +0.087 from removing the smearing and −0.007 from the dipolar fields between the atoms (without a sample's shape). Half the change in each element's spin–orbit energy is Ga +0.001, Cr −0.006, V −0.033, Se +0.132. That splits what two elements cause together equally between them, and would add up to the first part if second order were exact. The shares leave out what removing the smearing adds, so they are at best a rough guide to which element causes the anisotropy.", "Orbital moments are means over a site's atoms, projected on orthogonalised (Löwdin) atomic orbitals, in second variation, and positive where parallel to the atom's spin.", "The dipolar part is summed over the spin density of the run without spin–orbit coupling. It leaves out each atom's field on itself, taking an atom to be all the points that lie nearest to it.", "In its projected form, r²SCAN sees the spin density only along the direction that is being tested, so a tilt of the spins away from that direction has no exchange field. Symmetry lets the spins cant when they lie along some of these directions. The projected form leaves out the energy of that canting, which can exceed the whole anisotropy, and reverse its sign.", "The finest k-mesh has 3,375 points. The directions' energies are summed on it by tetrahedra, which have no smearing but converge more slowly with the k-mesh. The density, the spin and orbital moments and the elements' shares have a Gaussian smearing of 0.1 eV. The PAW data and the cutoff, of 528 eV, are the defaults of the DFT code.", "The remaining notes are on the crystal's structure and ground state.", "The gap depends on the magnetic order: on the k-points of the final runs in r²SCAN, an order with opposed spins at +12.8 meV per Cr or V atom has a gap of about 0.4 eV, where the given order has none.", "The V ions lie on a symmetry axis and, by a rough count from the net moment, may have their d level partly filled, and no run started from a Jahn–Teller distortion that alternates from ion to ion. So r²SCAN could have missed a gap that needs such a distortion, or an order of the orbitals or charges."]}, "run_times": {"this_property": ["r²SCAN single point (13 atoms, 5×5×5 k-mesh, spin-polarised): 67 s on 4 vCPUs (Intel Xeon).", "NumPy and SciPy, dipolar sum over the spin density: 16 s on 4 vCPUs (Intel Xeon).", "r²SCAN single point with force-theorem magnetic anisotropy, continued from the converged state, 2 runs (13 atoms, 5×5×5 k-mesh, spin-polarised): 11 min (10×10×10 k-mesh for the non-self-consistent bands) and 24 min (15×15×15 k-mesh for the non-self-consistent bands) on 4 vCPUs (Intel Xeon).", "Together these used 2.5 vCPU-hours."]}}